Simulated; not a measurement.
{"formula": "KZn2(BO3)Cl2", "space_group": "R32", "property": "point defect", "of": {"defect": "B vacancy"}, "method": {"name": "HSE06 supercell at one k-point, with the atoms held where r²SCAN left them after a search in PBEsol, and corrected for its size", "program": "VASP 6.6.1, with our DFT code for the band gap and the permittivities, and pydefect 0.10.1 for the correction"}, "notes": ["Charges from +3 to −3 were calculated, in a supercell of 54 atoms whose images lie 9.9 Å apart. There, at one mean-value k-point, away from Γ, VASP relaxed 36 defect structures with PBEsol, and then, with r²SCAN, the best at each charge that the defect held. A relaxation stops, often at its first step in the second functional, once it is predicted to gain under 4 meV more in the first or 8 meV in the second, and that gain is counted. One that runs out of steps may have up to 50 meV left. The size correction (after Kumagai and Oba) uses a static permittivity of 4.6 to 5.6 by axis.", "VASP then ran HSE06 on six of the defect's structures and on the perfect cell, with the atoms held. Those are the states that were stable in r²SCAN or might become so, and the hybrid hasn't tested any other charge. The valence-band top is the perfect cell's highest level, moved by r²SCAN's step from its k-point to the true top, and the gap of 5.6 eV is HSE06's by our DFT code.", "At a charge of −1 or above, the vacancy's holes can bond the anions around it in many ways. So further starting structures brought those anions together, or moved one towards the empty site. The most promising new structures, if any, were also relaxed in r²SCAN, and count where it finds them clearly lower. A still lower one isn't ruled out.", "Only the nearest neighbours are listed, so longer bonds may be left out.", "The remaining notes are on the crystal's structure and ground state.", "The gap in r²SCAN is typically 20 to 30% too narrow, by our tests."], "caution": "Some of these results are doubtful; see the notes after them.", "structure": {"cell": {"a": 4.948, "c": 26.383}, "sites": [["K", "3a", 0, 0, 0], ["Zn", "6c", 0, 0, 0.1944], ["B", "3b", 0, 0, 0.5], ["O", "9e", 0.2774, 0, 0.5], ["Cl", "6c", 0, 0, 0.2798]], "relaxed_in": "r²SCAN", "starting_structure": "a calculated one from the Materials Project"}, "values": {"host_band_gap_eV": 5.59, "stable_charges": [2, 1, 0, -1, -2, -3], "transition_levels": [{"charges": "+2/+1", "above_valence_band_eV": 0.71, "below_conduction_band_eV": 4.88}, {"charges": "+1/0", "above_valence_band_eV": 2.34, "below_conduction_band_eV": 3.24}, {"charges": "0/-1", "above_valence_band_eV": 2.41, "below_conduction_band_eV": 3.18}, {"charges": "-1/-2", "above_valence_band_eV": 3.25, "below_conduction_band_eV": 2.34}, {"charges": "-2/-3", "above_valence_band_eV": 4.74, "below_conduction_band_eV": 0.85}]}, "ground_state": {"method": "r²SCAN", "program": "our DFT code", "energy_above_hull_meV_per_atom": 0, "magnetic_order": "none"}, "notes_on_the_results": {"notes": ["As the Fermi level rises through the gap, the defect's charge goes from +2 to +1, then 0, then −1, then −2, then −3. (+2/+1) lies 0.71 eV above the valence-band top and 4.88 eV below the conduction-band bottom. (+1/0) lies 2.34 eV above the valence-band top and 3.24 eV below the conduction-band bottom. (0/−1) lies 2.41 eV above the valence-band top and 3.18 eV below the conduction-band bottom. (−1/−2) lies 3.25 eV above the valence-band top and 2.34 eV below the conduction-band bottom. (−2/−3) lies 4.74 eV above the valence-band top and 0.85 eV below the conduction-band bottom.", "Counting from the valence-band top, the study from r²SCAN's energies, in the same gap, has (+2/+1) at 0.70 eV; (+1/0) at 2.07 eV; (0/−1) at 2.33 eV; (−1/−2) at 2.93 eV; (−2/−3) at 4.74 eV.", "At a charge of −3, one O atom nearby moves 1.2 Å away from the site, and then has 3 Zn at 1.88 to 1.96 Å, while 2 other O atoms move 1.1 to 1.2 Å. At a charge of −2, with one unpaired electron and 87% of the atoms' spin on one O, one Zn atom nearby moves 2.3 Å towards the site, and then has 3 O at 1.92 Å and 1 Cl at 2.34 Å. At a charge of −1, one O atom nearby moves 1.1 Å away from the site, and then has 3 Zn at 1.87 to 1.94 Å, while one other O atom moves 0.7 Å, and two O have formed a bond of 1.51 Å. At a charge of 0, with one unpaired electron and 90% of the atoms' spin on two O, one O atom nearby moves 1.4 Å, and then has 1 O at 1.36 Å. At a charge of +1, one O atom nearby moves 1.5 Å, into the empty site, and then has 2 O at 1.43 to 1.48 Å.", "At a charge of 0, HSE06 leaves a force of 1.4 eV/Å, net of any in the perfect cell, on an atom, so that state might gain up to some tenths of an eV by relaxing.", "The charge 0 is stable by only 0.04 eV, which is within this method's error, so it may not be stable at all. HSE06 often makes so wide a gap too narrow, by a few tenths of an eV or, in the widest, by over 2 eV, so levels may lie further from one edge or both than is given, and one just inside the true gap may be missed."], "on_the_method": {"known_error": "This sort of defect wasn't checked systematically, but donors' levels deeper than 0.1 eV were 0.3 eV from measured ones on average, and anion vacancies' 0.5 eV."}}, "run_times": {"this_property": ["Our DFT code, r²SCAN single point (9 atoms, 50 k-points): 5 s on 4 vCPUs (AMD EPYC).", "Our DFT code, HSE06 single point with band energies (9 atoms, 32 k-points, bands at 1 k-point): 23 s on 16 vCPUs (AMD EPYC).", "Our DFT code, r²SCAN single point with band energies (9 atoms, 108 k-points, bands at 4 k-points): 5 s on 4 vCPUs (AMD EPYC).", "Our DFT code, r²SCAN DFPT Γ-point phonons, permittivity and Born charges with their ground state (9 atoms, 50 k-points, further k-points of its own for the field's response): 16 s on 16 vCPUs (AMD EPYC).", "pydefect, finite-size charge corrections, 43 runs: 2 to 3 s each on 4 vCPUs, summing to 93 s.", "Its runs, timed or not, include those on the perfect crystal, and the semilocal search for the defect's structures."]}}